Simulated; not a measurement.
{"formula": "C20H20AsF6O4S12", "space_group": "P-1", "property": "electric field gradients and quadrupole couplings", "method": {"name": "r²SCAN+rVV10", "program": "dft", "known_error": "In our tests on 74 crystals, 83 quadrupole couplings of various elements lay typically 10% from the measured ones, and within 25% four times in five, though small ones can be far off."}, "notes": ["The gradients are for atoms at rest. Vzz is the tensor's principal value of largest size. A coupling is the size of eQVzz/h, for the isotope's tabulated quadrupole moment Q (Stone, IAEA, INDC(NDS)-0833, 2021). A site's number counts its element's sites in the structure's order.", "Our tests had no ²H. Where water or a CH₃, NH₃ or NH₄ group turns, a measured coupling is an average, and can be far smaller."], "caution": "Some of these results are doubtful; see the notes after them.", "values": {"sites": {"C1": {"Vzz_1e21_V_per_m2": 4.33, "asymmetry": 0.2}, "C2": {"Vzz_1e21_V_per_m2": -2.67, "asymmetry": 0.93}, "C3": {"Vzz_1e21_V_per_m2": 2.88, "asymmetry": 0.41}, "C4": {"Vzz_1e21_V_per_m2": 1.39, "asymmetry": 0.53}, "C5": {"Vzz_1e21_V_per_m2": 2.98, "asymmetry": 0.49}, "C6": {"Vzz_1e21_V_per_m2": -3.3, "asymmetry": 0.74}, "C7": {"Vzz_1e21_V_per_m2": 1.65, "asymmetry": 0.2}, "C8": {"Vzz_1e21_V_per_m2": 4.36, "asymmetry": 0.22}, "C9": {"Vzz_1e21_V_per_m2": 2.25, "asymmetry": 0.21}, "C10": {"Vzz_1e21_V_per_m2": 1.49, "asymmetry": 0.74}, "H1": {"Vzz_1e21_V_per_m2": 2.64, "asymmetry": 0.05, "isotope": "2H", "quadrupole_coupling_size_MHz": 0.182, "highest_NQR_line_MHz": 0.139}, "H2": {"Vzz_1e21_V_per_m2": 2.73, "asymmetry": 0.06, "isotope": "2H", "quadrupole_coupling_size_MHz": 0.188, "highest_NQR_line_MHz": 0.144}, "H3": {"Vzz_1e21_V_per_m2": 2.48, "asymmetry": 0.04, "isotope": "2H", "quadrupole_coupling_size_MHz": 0.171, "highest_NQR_line_MHz": 0.13}, "H4": {"Vzz_1e21_V_per_m2": 2.76, "asymmetry": 0.03, "isotope": "2H", "quadrupole_coupling_size_MHz": 0.191, "highest_NQR_line_MHz": 0.145}, "H5": {"Vzz_1e21_V_per_m2": 2.68, "asymmetry": 0.04, "isotope": "2H", "quadrupole_coupling_size_MHz": 0.185, "highest_NQR_line_MHz": 0.141}, "H6": {"Vzz_1e21_V_per_m2": 2.65, "asymmetry": 0.07, "isotope": "2H", "quadrupole_coupling_size_MHz": 0.183, "highest_NQR_line_MHz": 0.141}, "H7": {"Vzz_1e21_V_per_m2": 2.66, "asymmetry": 0.04, "isotope": "2H", "quadrupole_coupling_size_MHz": 0.184, "highest_NQR_line_MHz": 0.14}, "H8": {"Vzz_1e21_V_per_m2": 2.72, "asymmetry": 0.04, "isotope": "2H", "quadrupole_coupling_size_MHz": 0.188, "highest_NQR_line_MHz": 0.143}, "H9": {"Vzz_1e21_V_per_m2": 2.72, "asymmetry": 0.08, "isotope": "2H", "quadrupole_coupling_size_MHz": 0.188, "highest_NQR_line_MHz": 0.145}, "H10": {"Vzz_1e21_V_per_m2": 2.72, "asymmetry": 0.04, "isotope": "2H", "quadrupole_coupling_size_MHz": 0.188, "highest_NQR_line_MHz": 0.143}, "As": {"Vzz_1e21_V_per_m2": -1.28, "asymmetry": 0.51, "Vzz_axis": "towards a neighbouring F", "isotope": "75As", "quadrupole_coupling_size_MHz": 9.63, "highest_NQR_line_MHz": 5.02}, "O1": {"Vzz_1e21_V_per_m2": -19.4, "asymmetry": 0.84, "isotope": "17O", "quadrupole_coupling_size_MHz": 12.0, "highest_NQR_line_MHz": 3.26}, "O2": {"Vzz_1e21_V_per_m2": 17.7, "asymmetry": 0.97, "isotope": "17O", "quadrupole_coupling_size_MHz": 11.0, "highest_NQR_line_MHz": 2.91}, "S1": {"Vzz_1e21_V_per_m2": -22.8, "asymmetry": 0.82, "isotope": "33S", "quadrupole_coupling_size_MHz": 38.2, "highest_NQR_line_MHz": 21.1}, "S2": {"Vzz_1e21_V_per_m2": -24.4, "asymmetry": 0.77, "isotope": "33S", "quadrupole_coupling_size_MHz": 40.9, "highest_NQR_line_MHz": 22.4}, "S3": {"Vzz_1e21_V_per_m2": -22.6, "asymmetry": 0.81, "isotope": "33S", "quadrupole_coupling_size_MHz": 38.0, "highest_NQR_line_MHz": 21.0}, "S4": {"Vzz_1e21_V_per_m2": -19.5, "asymmetry": 1.0, "isotope": "33S", "quadrupole_coupling_size_MHz": 32.7, "highest_NQR_line_MHz": 18.9}, "S5": {"Vzz_1e21_V_per_m2": -21.8, "asymmetry": 0.83, "isotope": "33S", "quadrupole_coupling_size_MHz": 36.5, "highest_NQR_line_MHz": 20.2}, "S6": {"Vzz_1e21_V_per_m2": 19.3, "asymmetry": 0.98, "isotope": "33S", "quadrupole_coupling_size_MHz": 32.4, "highest_NQR_line_MHz": 18.6}, "F1": {"Vzz_1e21_V_per_m2": 19.3, "asymmetry": 0.04}, "F2": {"Vzz_1e21_V_per_m2": 19.3, "asymmetry": 0.02}, "F3": {"Vzz_1e21_V_per_m2": 19.7, "asymmetry": 0.01}}}, "structure": {"cell": {"a": 5.507, "b": 9.371, "c": 15.672, "alpha": 102.8, "beta": 98.07, "gamma": 107.39}, "sites": [["C", "2i", 0.2796, 0.5978, 0.0942], ["C", "2i", 0.3321, 0.4332, 0.1801], ["C", "2i", 0.3911, 0.9365, 0.2643], ["C", "2i", 0.3584, 0.3606, 0.6387], ["C", "2i", 0.4204, 0.9193, 0.7492], ["C", "2i", 0.3772, 0.5196, 0.8199], ["C", "2i", 0.4111, 0.5323, 0.3604], ["C", "2i", 0.4319, 0.3406, 0.9004], ["C", "2i", 0.4852, 0.2537, 0.492], ["C", "2i", 0.4855, 0.1665, 0.4096], ["H", "2i", 0.1856, 0.4958, 0.0361], ["H", "2i", 0.1886, 0.6847, 0.089], ["H", "2i", 0.2325, 0.3309, 0.122], ["H", "2i", 0.2403, 0.8718, 0.2033], ["H", "2i", 0.2749, 0.9463, 0.7843], ["H", "2i", 0.334, 0.2372, 0.8431], ["H", "2i", 0.3139, 0.6206, 0.8274], ["H", "2i", 0.4886, 0.8602, 0.2852], ["H", "2i", 0.3905, 0.3119, 0.9616], ["H", "2i", 0.5241, 0.861, 0.7859], ["As", "1a", 0, 0, 0], ["O", "2i", 0.2348, 0.554, 0.1745], ["O", "2i", 0.3222, 0.4593, 0.8915], ["S", "2i", 0.1596, 0.375, 0.7142], ["S", "2i", 0.2493, 0.3624, 0.2739], ["S", "2i", 0.2248, 0.9981, 0.3502], ["S", "2i", 0.2437, 0.191, 0.5496], ["S", "2i", 0.2482, 0.7879, 0.6391], ["S", "2i", 0.2618, 0.5744, 0.4491], ["F", "2i", 0.0694, 0.832, 0.0052], ["F", "2i", 0.0238, 0.9659, 0.8878], ["F", "2i", 0.3304, 0.1095, 0.0348]], "relaxed_in": "r²SCAN+rVV10", "starting_structure": "a measured one from the Crystallography Open Database"}, "ground_state": {"method": "r²SCAN+rVV10", "program": "dft", "energy_above_hull_meV_per_atom": 246, "magnetic_order": "none"}, "notes_on_the_results": {"notes": ["By Löwdin's projections, As's p orbital along the axis of Vzz holds 0.57 electrons, and the two across it 0.56 each on average. These counts move charge from anions to cations, so they compare only between sites with like neighbours, and to about 0.03 electron. In our tests an imbalance of under 0.2 electron followed the gradient poorly.", "At C1, C2, C3, C4, C5, C6, C7, C8, C9, C10, H1, H2, H3, H4, H5, H6, H7, H8, H9, H10, O1, O2, S1, S2, S3, S4, S5, S6, F1, F2 and F3, a coarser mesh of k-points may change the gradient by up to a quarter, or by 0.04 × 10²¹ V/m² where it is small.", "Where the asymmetry is near 1, Vzz's sign and axis say little.", "The remaining notes are on the crystal's structure and ground state.", "Its volume ends 7% smaller than in the measured structure from which it began. The calculation leaves out thermal and zero-point expansion.", "The ground state's Fermi level lies about 0.4 eV above a gap of about 0.9 eV, with 3 electrons between them for every 63 atoms, and about 0.2 eV below a gap of about 1.8 eV, with 1 hole between them for every 63 atoms. A functional without exact exchange, or a high symmetry, can spread out a carrier that the real crystal traps."]}, "run_times": {"this_property": ["r²SCAN+rVV10 single point with electric field gradients, 2 runs (63 atoms): 31 s (96 k-points) and 1.9 min (160 k-points) on 16 vCPUs.", "r²SCAN+rVV10 single point (63 atoms, 140 k-points): 2.7 min on 16 vCPUs (Intel Xeon).", "Together these used 83 vCPU-minutes."]}}